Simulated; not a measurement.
{"formula": "Ca2MgPN", "space_group": "P4/mmm", "property": "band gap", "method": {"name": "HSE06, without phonons or spin–orbit coupling, but for the values that name the coupling", "program": "dft"}, "notes": ["The change that spin–orbit coupling makes to the gap is from HSE06 made self-consistent with it."], "values": {"band_gap_eV": 0.33, "gap_type": "direct", "valence_top_at": "Γ", "conduction_bottom_at": "Γ", "least_direct_gap_eV": 0.33, "band_gap_with_spin_orbit_eV": 0.33, "least_direct_gap_with_spin_orbit_eV": 0.33}, "structure": {"cell": {"a": 4.75, "c": 4.126}, "sites": [["Ca", "2e", 0, 0.5, 0.5], ["Mg", "1a", 0, 0, 0], ["P", "1c", 0.5, 0.5, 0], ["N", "1b", 0, 0, 0.5]], "relaxed_in": "r²SCAN", "starting_structure": "a calculated one from the Alexandria database"}, "ground_state": {"method": "r²SCAN", "program": "dft", "energy_above_hull_meV_per_atom": 62, "band_gap_eV": 0.06, "magnetic_order": "none"}, "notes_on_the_results": {"on_the_method": {"known_error": "In our tests on 27 semiconductors to which it gave under 1 eV, HSE06 missed the measured gap by 0.2 eV on average."}}, "run_times": {"this_property": ["HSE06 single point (5 atoms, 224 k-points): 13 s on 16 vCPUs (AMD EPYC).", "HSE06 single point with band energies, 2 runs (5 atoms, 224 k-points, bands at 5 k-points): 21 to 22 s each on 16 vCPUs (AMD EPYC).", "r²SCAN+SOC single point with band energies (5 atoms, 288 k-points, with a search for the band edges over many further k-points): 12 s on 16 vCPUs (AMD EPYC).", "HSE06+SOC single point (5 atoms, 224 k-points): 52 s on 16 vCPUs (AMD EPYC).", "HSE06+SOC single point with band energies, 2 runs (5 atoms, 224 k-points, bands at 5 k-points): 93 s to 1.8 min each on 16 vCPUs (AMD EPYC).", "Together these used 86 vCPU-minutes."]}}